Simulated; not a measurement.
{"formula": "BeO", "space_group": "P6_3mc", "property": "relaxed structure and ground state", "method": {"name": "r²SCAN", "program": "VASP 6.6.1", "in_general": "The crystal is relaxed with density functional theory in VASP, a plane-wave PAW code, using r²SCAN, a meta-GGA functional, with spin. DFT starts from a learned potential's guess (PET-MAD or PET-OMat) where that lies near the starting structure, and from the starting structure too where the guess goes far. A few collinear magnetic orders are tried wherever a moment survives, and the relaxation keeps the starting symmetry unless such an order lowers it. All this is at 0 K, for perfectly ordered crystals, without zero-point energy, spin–orbit coupling, a Hubbard U or long-range dispersion forces. VASP gives the energies, forces and stresses, and our own optimiser moves the atoms and the cell, with the stress corrected for the finite cutoff."}, "values": {"volume_Å3_per_atom": 6.88, "density_g_per_cm3": 3.02, "formation_energy_eV_per_atom": -2.972, "cohesive_energy_eV_per_atom": 6.28, "band_gap_eV": 8.53, "least_direct_gap_eV": 8.53, "magnetic_order": "none"}, "structure": {"cell": {"a": 2.695, "c": 4.375}, "sites": [["Be", "2b", "1/3", "2/3", 0], ["O", "2b", "1/3", "2/3", 0.3779]], "relaxed_in": "r²SCAN", "starting_structure": "a measured one from the Crystallography Open Database", "before_relaxation": {"space_group": "P6_3mc", "cell": {"a": 2.698, "c": 4.38}, "sites": [["Be", "2b", "1/3", "2/3", 0], ["O", "2b", "1/3", "2/3", 0.378]]}}, "measured": ["Measured at an unlisted temperature: a = 2.698 Å and c = 4.380 Å (Wyckoff, Crystal Structures, volume 1, 1963; COD 9008861). The relaxed volume is 0.3% smaller. In the measured cell, the relaxed fractional coordinates put every atom within 0.01 Å of its measured place."], "notes_on_the_results": {"notes": ["Relaxed BeO: space group P6_3mc, 4 atoms in the primitive cell, 6.88 Å³ per atom, 3.02 g/cm³", "Neighbours: Be has 4 O (3 at 1.64 and 1 at 1.65 Å) [BeO₄ tetrahedron]. O has 4 Be (3 at 1.64 and 1 at 1.65 Å). The shortest Be–Be distance is 2.68 Å.", "Formation energy: −2.972 eV per atom, from hcp Be (space group P6_3/mmc) and O₂ molecules.", "Magnetism: no moments survive from a start with parallel spins.", "Band gap (r²SCAN): 8.53 eV, direct, at Γ."]}, "run_times": {"this_calculation": ["VASP, r²SCAN single point, 2 runs (4 atoms): 15 s (847 k-points) and 16 s (245 k-points, spin-polarised, light settings) on 4 vCPUs (AMD EPYC).", "The learned potential PET-OMat, finite-difference Hessian to precondition DFT's relaxation (4 atoms): 9 s on 4 vCPUs (AMD EPYC).", "VASP, r²SCAN relaxation (4 atoms, 245 k-points, 2 steps): 22 s on 4 vCPUs (AMD EPYC).", "VASP, r²SCAN single point with band energies (4 atoms, 486 k-points, bands at 177 k-points): 33 s on 4 vCPUs (AMD EPYC).", "Together these used 6.3 vCPU-minutes."]}}